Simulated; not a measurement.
{"formula": "K2LiAlP2", "space_group": "Ibam", "property": "point defect", "of": {"defect": "Mg on Li's site"}, "method": {"name": "HSE06 supercell at one k-point, with the atoms held where r²SCAN left them after a search in PBEsol, and corrected for its size", "program": "VASP 6.6.1, with our DFT code for the band gap and the permittivities, and pydefect 0.10.1 for the correction"}, "notes": ["Charges from +1 to −1 were calculated, in a supercell of 60 atoms whose images lie 12.1 Å apart. There, at one mean-value k-point, away from Γ, VASP relaxed ten defect structures with PBEsol, and then, with r²SCAN, the best at each charge that the defect held. A relaxation stops, often at its first step in the second functional, once it is predicted to gain under 4 meV more in the first or 8 meV in the second, and that gain is counted. One that runs out of steps may have up to 50 meV left. The size correction (after Kumagai and Oba) uses a static permittivity of 8.3 to 11.1 by axis.", "Only the nearest neighbours are listed, so longer bonds may be left out.", "The remaining notes are on the crystal's structure and ground state.", "The gap in r²SCAN is typically 20 to 30% too narrow, by our tests."], "caution": "Some of these results are doubtful; see the notes after them.", "values": {"host_band_gap_eV": 2.64, "stable_charges": [1, 0], "further_charges_may_be_stable": true, "transition_levels": [{"charges": "+1/0", "above_valence_band_eV": null, "below_conduction_band_eV": null}]}, "structure": {"cell": {"a": 6.145, "b": 14.741, "c": 6.092}, "sites": [["K", "8j", 0.2265, 0.1741, 0], ["Li", "4a", 0, 0, 0.25], ["Al", "4b", 0.5, 0, 0.25], ["P", "8j", 0.2207, 0.4114, 0]], "relaxed_in": "r²SCAN", "starting_structure": "a calculated one from the Materials Project"}, "ground_state": {"method": "r²SCAN", "program": "our DFT code", "energy_above_hull_meV_per_atom": 0, "magnetic_order": "none"}, "notes_on_the_results": {"notes": ["VASP then ran HSE06 on two of the defect's structures and on the perfect cell, with the atoms held. Those are the states that were stable in r²SCAN or might become so, and the hybrid hasn't tested any other charge. The valence-band top is the perfect cell's highest level, moved by r²SCAN's step from its k-point to the true top, and the gap of 2.6 eV is HSE06's by our DFT code.", "A carrier is widely spread in the hybrid. In so small a cell its exchange with itself and the size correction then make its level too deep, so that isn't settled.", "As the Fermi level rises through the gap, the defect's charge goes from +1 to 0. (+1/0) isn't settled, and came out 2.52 eV above the valence-band top and 0.12 eV below the conduction-band bottom. No negative state was found to be stable in the gap.", "Counting from the valence-band top, the study from r²SCAN's energies, in the same gap, has (+1/0) shallow, about 0.083 eV from the conduction-band bottom by a hydrogen-like model.", "At a charge of +1, it has 4 P at 2.61 Å, 2 Li at 3.09 Å and 2 Al at 3.11 Å, where Li had 4 P at 2.64 Å, 2 Li at 3.05 Å and 2 Al at 3.07 Å. At a charge of 0, with one unpaired electron, it has 4 P at 2.61 Å, 2 Li at 3.10 Å and 2 Al at 3.10 Å, where Li had 4 P at 2.64 Å, 2 Li at 3.05 Å and 2 Al at 3.07 Å.", "At a charge of 0 a carrier has a wide orbital, which in so small a cell gains up to 0.09 eV too much by exchange with itself, so it may be bound that much less.", "At a charge of −1 the extra electrons spread widely from each of the search's usual starting structures that settled in PBEsol, whose conduction band lies too low. So four distorted starting structures were relaxed again at a k-point where that band lies 0.24 eV higher. None gave a settled structure with those electrons localised in the gap. A DX centre isn't ruled out.", "HSE06 often makes so wide a gap too narrow, by a few tenths of an eV or, in the widest, by over 2 eV, so levels may lie further from one edge or both than is given, and one just inside the true gap may be missed."], "on_the_method": {"known_error": "Twenty donors' levels were 0.13 eV from measured ones on average, but the eight deeper than 0.1 eV were 0.3 off and the worst 1.2."}}, "run_times": {"this_property": ["Our DFT code, r²SCAN single point (12 atoms, 32 k-points): 4 s on 4 vCPUs (AMD EPYC).", "Our DFT code, HSE06 single point with band energies (12 atoms, 32 k-points, bands at 8 k-points): 2.7 min on 16 vCPUs (Intel Xeon).", "Our DFT code, r²SCAN single point with band energies (12 atoms, 64 k-points, bands at 4 k-points): 10 s on 4 vCPUs (Intel Xeon).", "Our DFT code, r²SCAN DFPT Γ-point phonons, permittivity and Born charges with their ground state (12 atoms, 64 k-points, further k-points of its own for the field's response): 33 s on 4 vCPUs (AMD EPYC).", "pydefect, finite-size charge corrections, 10 runs: 2 to 3 s each on 4 vCPUs (AMD EPYC), summing to 28 s.", "Its runs, timed or not, include those on the perfect crystal, and the semilocal search for the defect's structures."]}}